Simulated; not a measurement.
{"formula": "C8H12CdN10O2", "space_group": "Cc", "property": "band gap", "method": {"name": "HSE06, without phonons or spin–orbit coupling, but for the values that name the coupling", "program": "dft", "known_error": "In our tests on crystals other than halides to which it gave 4 to 6 eV, HSE06 missed 14 measured band gaps by 0.4 eV on average, nearly always too narrow, and 28 edges of absorption by as much, either way."}, "notes": ["HSE06's band edges were sought on its k-mesh, at points where the ground state's bands lie at or near their edges, and where its own levels pointed to a narrower gap. So a place that symmetry doesn't fix is usually taken from those bands, and is only rough.", "Coordinates of k are in the reciprocal axes of the conventional cell."], "caution": "The crystal's structure or ground state is in some doubt; see the notes after the results.", "values": {"band_gap_eV": 5.7, "gap_type": "indirect", "valence_top_at": "near k = (0.22, 0, −0.36)", "conduction_bottom_at": "zone-boundary point k = (0.5, 0.5, 0)", "least_direct_gap_eV": 5.76, "least_direct_gap_at": "zone-boundary point k = (0.5, 0.5, 0)", "band_gap_with_spin_orbit_eV": 5.7}, "structure": {"cell": {"a": 9.07, "b": 18.786, "c": 8.428, "beta": 112.75}, "sites": [["Cd", "4a", -0.0017, 0.1322, -0.0008], ["C", "4a", 0.004, 0.016, 0.698], ["C", "4a", 0.0082, 0.4379, 0.8308], ["C", "4a", 0.1598, 0.4375, 0.7918], ["C", "4a", 0.2819, 0.4856, 0.9174], ["C", "4a", 0.2849, 0.2345, 0.2862], ["C", "4a", 0.3125, 0.1751, 0.7201], ["C", "4a", 0.3298, 0.226, 0.5908], ["C", "4a", 0.4639, 0.1717, 0.8841], ["O", "4a", 0.2794, 0.4494, 0.3948], ["O", "4a", 0.3755, 0.2878, 0.6294], ["N", "4a", 0.0501, 0.0518, 0.2111], ["N", "4a", 0.0896, 0.0517, 0.8418], ["N", "4a", 0.1693, 0.057, 0.3674], ["N", "4a", 0.1927, 0.0037, 0.9452], ["N", "4a", 0.2082, 0.2095, 0.1264], ["N", "4a", 0.2292, 0.2587, 0.0212], ["N", "4a", 0.2892, 0.1985, 0.4297], ["N", "4a", 0.3156, 0.3099, 0.1131], ["N", "4a", 0.3533, 0.2966, 0.2813], ["N", "4a", 0.388, 0.4522, 0.0589], ["H", "4a", -0.0037, 0.2753, 0.4395], ["H", "4a", 0.0641, 0.3508, 0.3596], ["H", "4a", 0.0322, 0.4162, 0.9587], ["H", "4a", 0.1335, 0.4588, 0.6631], ["H", "4a", 0.2063, 0.3835, 0.7978], ["H", "4a", 0.2142, 0.1956, 0.752], ["H", "4a", 0.2785, 0.1224, 0.6636], ["H", "4a", 0.2497, 0.1462, 0.4113], ["H", "4a", 0.3706, 0.3982, 0.0701], ["H", "4a", 0.4423, 0.138, 0.9783], ["H", "4a", 0.4151, 0.094, 0.236], ["H", "4a", 0.4618, 0.0082, 0.3244]], "relaxed_in": "r²SCAN+rVV10", "starting_structure": "a measured one from the Crystallography Open Database"}, "ground_state": {"method": "r²SCAN+rVV10", "program": "dft", "energy_above_hull_meV_per_atom": 193, "band_gap_eV": 4.68, "magnetic_order": "none"}, "notes_on_the_results": {"notes": ["Spin–orbit coupling doesn't change the gap in r²SCAN on this structure, and so is taken not to change HSE06's.", "The remaining notes are on the crystal's structure and ground state.", "Its volume ends 6% smaller than in the measured structure from which it began."]}, "run_times": {"this_property": ["HSE06 single point with band energies (66 atoms, 12 k-points, bands at 5 k-points): 39 s on 32 vCPUs (AMD EPYC).", "r²SCAN single point, 2 runs (66 atoms): 14 s (20 k-points) and 32 s (60 k-points) on 16 vCPUs (AMD EPYC).", "r²SCAN single point with band energies, 2 runs (66 atoms, 20 k-points): 51 s (bands at 44 k-points) and 56 s (bands at 65 k-points) on 16 vCPUs (AMD EPYC).", "r²SCAN+SOC single point with band energies (66 atoms, 20 k-points, with a search for the band edges over many further k-points): 3.0 min on 16 vCPUs (AMD EPYC).", "Together these used 1.8 vCPU-hours.", "Of these, the runs added for a study of the band edges with spin–orbit coupling (methods run: r²SCAN, r²SCAN+SOC) used 88 vCPU-minutes.", "A calculation may also rest on runs that weren't added for it."]}}